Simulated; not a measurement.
{"formula": "VAl28", "space_group": "I-43m", "property": "electric field gradients and quadrupole couplings", "method": {"name": "r²SCAN", "program": "dft", "known_error": "In our tests on 74 crystals, none a known magnet or with a U, 83 quadrupole couplings lay typically 10% from the measured ones, but small ones can be far off, and in four salts with nearly degenerate d orbitals Fe's Mössbauer splittings were mostly 1.6 to 3 times too large."}, "notes": ["The gradients are for atoms at rest. Vzz is the tensor's principal value of largest size. A coupling is the size of eQVzz/h, for the isotope's tabulated quadrupole moment Q (Stone, IAEA, INDC(NDS)-0833, 2021). A site's number counts its element's sites in the structure's order.", "The gradients are those of the magnetic state, whose order, uneven filling of the orbitals or slight distortion can give a site a gradient or an asymmetry that the structure's symmetry forbids. Where it makes a site's atoms differ, the largest is given. An NQR line leaves out the hyperfine field of that order, which would split it.", "The remaining notes are on the crystal's structure and ground state.", "r²SCAN can give a metal moments that are too large, or that the real one lacks, and can choose the wrong order."], "caution": "Some of these results are doubtful; see the notes after them.", "structure": {"cell": {"a": 9.804}, "sites": [["V", "2a", 0, 0, 0], ["Al", "8c", 0.169, 0.169, 0.169], ["Al", "24g", 0.0931, 0.0931, 0.7165], ["Al", "24g", 0.1389, 0.1389, 0.4502]], "relaxed_in": "r²SCAN", "starting_structure": "a calculated one from the Open Quantum Materials Database"}, "values": {"sites": {"V": {"Vzz_1e21_V_per_m2": 0.0}, "Al1": {"Vzz_1e21_V_per_m2": -0.7, "asymmetry": 0.0, "Vzz_axis": "along ⟨111⟩ (towards a neighbouring V)", "isotope": "27Al", "quadrupole_coupling_size_MHz": 2.47, "highest_NQR_line_MHz": 0.741}, "Al2": {"Vzz_1e21_V_per_m2": -0.67, "asymmetry": 0.35, "Vzz_axis": "at 64° to its shortest bond (to Al)", "isotope": "27Al", "quadrupole_coupling_size_MHz": 2.37, "highest_NQR_line_MHz": 0.695}, "Al3": {"Vzz_1e21_V_per_m2": -0.91, "asymmetry": 0.8, "Vzz_axis": "at 14° to its shortest bond (to Al)", "isotope": "27Al", "quadrupole_coupling_size_MHz": 3.24, "highest_NQR_line_MHz": 0.885}}}, "ground_state": {"method": "r²SCAN", "program": "dft", "energy_above_hull_meV_per_atom": 103, "magnetic_order": "antiferromagnetic"}, "notes_on_the_results": {"notes": ["At Al3, a coarser mesh of k-points changes the gradient by 6%.", "By Löwdin's projections, Al1's p orbital along the axis of Vzz holds 0.70 electrons, and the two across it 0.62 each on average; Al2's p orbital along the axis of Vzz holds 0.74 electrons, and the two across it 0.72 each on average; Al3's p orbital along the axis of Vzz holds 0.70 electrons, and the two across it 0.66 each on average. These counts move charge from anions to cations, so they compare only between sites with like neighbours, and to about 0.03 electron. In our tests an imbalance of under 0.2 electron followed the gradient poorly.", "Where the asymmetry is near 1, Vzz's sign and axis say little."]}, "run_times": {"this_property": ["r²SCAN single point with electric field gradients, 2 runs (58 atoms, spin-polarised): 26 s (54 k-points) and 32 s (108 k-points) on 16 vCPUs (AMD EPYC).", "r²SCAN single point (58 atoms, 5×5×5 k-mesh, spin-polarised): 34 s on 16 vCPUs (AMD EPYC).", "Together these used 25 vCPU-minutes."]}}